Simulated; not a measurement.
{"formula": "BaLa2ZnS5", "space_group": "I4/mcm", "property": "band gap under pressure", "method": {"name": "r²SCAN, from cells of slightly less and more volume with the shape and atoms relaxed, at 0 K", "program": "dft", "known_error": "In our tests of r²SCAN on nine mostly stiff crystals without moments, the gap's dE/d ln V was on average 1.0 eV from the measured one and its dE/dP 7 meV per GPa, though a soft crystal's error per GPa can be many times that."}, "notes": ["The remaining notes are on the crystal's structure and ground state.", "The gap in r²SCAN is typically 20 to 30% too narrow, by our tests."], "values": {"gap_slope_with_pressure_meV_per_GPa": -27.4, "gap_slope_with_log_volume_eV": 1.72, "least_direct_gap_slope_with_log_volume_eV": 1.72, "hydrostatic_bulk_modulus_GPa": 62.9}, "structure": {"cell": {"a": 8.009, "c": 13.671}, "sites": [["Ba", "4a", 0, 0, 0.25], ["La", "8h", 0.1632, 0.6632, 0], ["Zn", "4b", 0, 0.5, 0.25], ["S", "4c", 0, 0, 0], ["S", "16l", 0.1495, 0.6495, 0.3633]], "relaxed_in": "r²SCAN", "starting_structure": "a measured one from the Crystallography Open Database"}, "ground_state": {"method": "r²SCAN", "program": "dft", "energy_above_hull_meV_per_atom": 0, "band_gap_eV": 1.86, "magnetic_order": "none"}, "notes_on_the_results": {"notes": ["With 2% less and more volume (steps of 0.02 in ln V), and the shape and atoms relaxed, the pressure changes by +1.30 and −1.21 GPa, which is a bulk modulus of 62.9 GPa. Each 1% of volume changes a by 0.35% and c by 0.31%.", "The r²SCAN gap changes by −36 meV when squeezed and by +33 meV when stretched, so dE/d ln V is 1.72 eV and dE/dP is −27.4 meV per GPa.", "The gap stays direct, so the least direct gap has nearly the same slope."]}, "run_times": {"this_property": ["r²SCAN relaxation in a fixed cell, 5 runs (18 atoms, 5×5×5 k-mesh): from 10 s (3 steps) to 14 s (4 steps) on 16 vCPUs (AMD EPYC), summing to 59 s.", "r²SCAN single point with band energies, 3 runs (18 atoms, 3×3×3 k-mesh, bands at 32 k-points): 8 s each on 16 vCPUs (AMD EPYC), summing to 24 s.", "Together these used 22 vCPU-minutes."]}}